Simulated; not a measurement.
{"material": "amorphous SiO₂/largely crystalline HfO₂ with an oxide layer of 75% Ta and 25% Pm", "family": "dipole layers between amorphous silica and largely crystalline hafnia", "design": {"dopant": "Pm", "codopant": "Ta", "share": 75}, "added_cations_1e14_per_cm2": {"Pm": 1.81, "Ta": 5.44}, "method": "Learned potentials made this structure. NEP89 quenched the two films, and PET-MAD relaxed them, and then, with every mass set to 25 u, melted the middle of the stack at 5000 K, held it at 3200 K for 4.5 ps, cooled it to 1400 K in 9 ps and then to 100 K, and relaxed it. r²SCAN in our DFT code at 500 eV (PAW, Γ point, dipole correction) then relaxed it for up to 12 steps, towards 0.12 eV/Å. Atoms tagged 0 stayed where the potentials put them, and those tagged 2 moved as one body. The undoped stacks' and crystalline oxides' values were calculated beforehand in our DFT code, with the same PAW files. A threshold shift is the vacuum step of a blank, which is the same stack with a layer of HfO₂, less this stack's. The learned potential is poor for open 4f shells, so it melted La in place of Pm, and only the DFT relaxation tells the two apart. There Pm is trivalent, with its 4f electrons held in the core, so their levels are left out of the gap.", "check_against_measurements": "This method missed its check: for six elements, differences between mean shifts were 0.32 V off, where 0.25 was allowed and predicting no change gives 0.44. That supports a large change's direction, and not its size. The other quantities are unchecked. No measured shift was compared for Pm.", "limits": "There is no silicon channel, gate metal or fixed charge, and the layer was put at the interface by hand. The potentials have no explicit long-range electrostatics. PET-MAD's energies favour large dipoles more than r²SCAN's do, so it probably exaggerates differences between layers. The slab's free faces can set its gap. The melt's height is fixed by an assumed volume for each oxide, which the added thickness mostly repeats.", "note": "This is one small glass. Its step scatters from glass to glass by 0.6 to 1.2 V, depending on the layer, so only the mean of many is a prediction. A state's shares are as our DFT code divides it among the atoms, and another division would give other shares.", "caution": "Some of these results are doubtful; see the notes after them.", "zero_of_the_shifts": "The blank only adds HfO₂ to HfO₂, which should shift nothing, yet its vacuum step lies 0.26 ± 0.05 V from that of the stack with no layer, for an unknown cause. So the zero of these shifts is unsure by about that much, and those from the blank were mostly more negative than the measured ones. This layer's mean shift is negative from the blank and positive from the stack with no layer, so the calculation doesn't show which way it moves a threshold.", "threshold_shift_of_all_cells_V": {"mean": -0.23, "standard_error": 0.068, "cells": 128, "mean_from_the_stack_with_no_layer": 0.035}, "r2SCAN": {"vacuum_step_hafnia_less_silica_eV": -1.827, "slab_gap_eV": 3.823, "highest_filled_state_shares": {"Si": 0.0, "O": 0.96, "Hf": 0.03, "Pm": 0.0, "Ta": 0.01}, "lowest_empty_state_shares": {"Si": 0.0, "O": 0.34, "Hf": 0.05, "Pm": 0.0, "Ta": 0.6}, "threshold_shift_V": 0.133, "largest_force_left_eV_per_angstrom": 0.35, "dopants": {"Pm": {"effective_coordination_number": 5.65, "oxygen_bond_angstrom": 2.403, "share_of_its_oxygens_on_Si": 0.36, "share_of_its_oxygens_on_Hf": 0.45}, "Ta": {"effective_coordination_number": 5.33, "oxygen_bond_angstrom": 1.96, "share_of_its_oxygens_on_Si": 0.27, "share_of_its_oxygens_on_Hf": 0.54}}, "Si_O_Si_bridges": 43, "oxygens_on_one_Si": 10, "O_O_bonds": 0}, "structure_from_the_learned_potentials": {"cell_angstrom": [10.5, 10.5, 30.0], "elements": "Si O O O O O Si O O O O O Si Si O Si O O O Si O O O Si O Si Si Si O O Si Si O Si Si Si O O O Si Si O Si O O Si O O O O O Si O Si O O O O Si O Si O Si O O O O O O O O O O O O O O O Hf Hf O O O O O Hf Hf Hf Hf O O O O O O O Hf O Hf Hf O Hf O Hf Hf O O O O O Hf O O O O O O Hf O O O Hf O O Hf Hf O Hf O O Hf O Hf Hf O Hf O O O O O O Hf Hf O Pm O O O Ta O Ta Ta O O O O O O O O O O Ta O O Ta Ta O Pm", "tags": "11011111001111111000010010000111011000100000100000101010101000101110011111122212122121211121221121222221222111211212211212111112221221221112221111111111111111111111111111", "positions_angstrom": [[9.714, 2.732, 11.546], [1.414, 7.071, 13.631], [5.498, 1.942, 8.058], [6.051, 8.357, 14.603], [8.272, 2.053, 11.89], [3.802, 7.858, 10.175], [2.601, 6.834, 9.789], [2.537, 4.758, 13.809], [8.62, 5.064, 6.958], [3.021, 6.167, 8.264], [3.136, 0.967, 12.654], [6.944, 4.229, 11.549], [5.136, 8.513, 10.824], [6.854, 2.761, 12.286], [4.019, 6.803, 13.453], [2.905, 0.71, 14.256], [5.874, 7.688, 12.0], [2.45, 4.68, 6.055], [6.457, 4.384, 8.287], [3.416, 8.642, 6.519], [3.221, 0.674, 7.698], [8.085, 5.866, 9.576], [1.993, 8.897, 7.315], [6.089, 3.212, 7.236], [6.57, 5.948, 13.915], [8.752, 9.887, 7.58], [2.376, 6.126, 6.749], [6.188, 8.374, 8.07], [5.011, 3.895, 6.232], [3.69, 1.541, 10.139], [2.57, 6.204, 12.942], [4.294, 0.987, 11.537], [9.232, 0.253, 6.281], [8.202, 5.155, 11.01], [8.197, 6.012, 13.728], [0.744, 7.982, 7.842], [3.233, 3.182, 8.051], [9.786, 8.64, 7.753], [1.175, 7.552, 9.389], [7.53, 5.58, 8.074], [8.826, 3.444, 6.859], [0.48, 1.343, 7.898], [0.002, 1.269, 6.338], [3.533, 9.895, 5.489], [2.458, 6.04, 11.269], [3.462, 3.5, 6.451], [7.404, 2.807, 6.388], [4.726, 8.61, 7.452], [8.807, 0.345, 8.899], [3.287, 2.171, 5.544], [1.386, 0.587, 14.766], [3.953, 1.818, 8.6], [0.103, 2.947, 12.876], [2.821, 0.724, 6.092], [0.555, 3.494, 15.426], [9.991, 2.781, 5.932], [5.56, 1.95, 11.804], [9.069, 2.975, 8.401], [5.578, 7.209, 13.522], [6.768, 6.92, 7.652], [9.789, 1.638, 8.958], [0.836, 6.633, 6.911], [9.927, 3.358, 14.284], [7.237, 9.408, 7.406], [4.811, 9.979, 11.369], [10.419, 1.823, 10.426], [9.499, 4.202, 10.929], [3.229, 7.18, 5.838], [1.272, 0.677, 5.578], [8.476, 6.27, 12.156], [2.447, 2.458, 16.978], [6.227, 8.604, 9.648], [0.949, 7.278, 18.583], [8.942, 5.549, 20.866], [8.936, 2.019, 20.75], [10.05, 5.513, 24.462], [1.992, 5.518, 24.501], [7.56, 3.77, 22.693], [4.579, 8.993, 16.356], [0.844, 0.263, 24.082], [4.362, 9.608, 18.313], [10.087, 3.762, 22.505], [1.994, 9.012, 24.501], [3.568, 2.137, 14.869], [4.794, 5.524, 24.443], [2.418, 2.257, 19.124], [3.425, 9.017, 22.967], [10.308, 3.775, 20.417], [2.209, 5.55, 19.015], [1.02, 8.973, 20.473], [4.796, 2.024, 24.445], [2.556, 8.677, 16.799], [10.086, 7.264, 22.505], [4.835, 7.269, 22.485], [0.959, 2.044, 20.618], [6.168, 2.092, 20.537], [8.678, 5.52, 22.989], [3.69, 5.522, 20.879], [8.677, 2.02, 22.989], [0.845, 7.265, 24.084], [7.563, 7.272, 22.694], [6.085, 0.272, 24.077], [4.794, 9.022, 24.441], [2.458, 8.881, 18.882], [0.846, 3.764, 24.084], [2.306, 0.264, 22.683], [4.834, 3.768, 22.488], [3.634, 4.04, 18.9], [6.721, 0.358, 18.909], [6.365, 3.972, 18.786], [6.087, 3.771, 24.076], [8.834, 3.95, 18.986], [6.252, 8.857, 20.325], [7.234, 5.522, 24.506], [0.927, 5.586, 20.58], [2.309, 3.768, 22.686], [10.05, 9.02, 24.461], [7.808, 9.172, 19.071], [6.975, 8.799, 17.114], [1.996, 2.014, 24.501], [4.885, 6.91, 16.364], [6.087, 7.272, 24.074], [5.97, 6.503, 18.686], [3.709, 9.079, 20.735], [4.936, 7.238, 20.389], [10.276, 7.319, 20.348], [3.651, 2.01, 20.792], [3.426, 2.017, 22.969], [7.237, 2.023, 24.511], [7.559, 0.274, 22.695], [5.005, 3.801, 20.412], [7.234, 9.023, 24.507], [3.425, 5.519, 22.969], [5.067, 0.241, 20.105], [2.306, 7.267, 22.682], [8.677, 9.023, 22.988], [8.987, 9.034, 20.828], [9.0, 4.684, 14.198], [7.702, 10.489, 14.77], [4.833, 0.27, 22.488], [10.054, 2.014, 24.458], [10.085, 0.26, 22.502], [0.009, 0.235, 20.412], [7.673, 2.139, 19.14], [8.272, 1.771, 17.14], [0.86, 7.516, 15.782], [9.318, 0.116, 18.816], [9.119, 2.089, 14.828], [6.352, 5.494, 20.804], [2.4, 4.068, 15.574], [3.498, 7.116, 18.96], [7.913, 8.816, 15.505], [4.499, 2.202, 16.651], [8.631, 7.199, 18.986], [1.062, 3.775, 18.808], [3.752, 9.945, 14.798], [6.756, 2.747, 13.904], [4.209, 4.247, 16.254], [9.64, 9.175, 16.212], [6.198, 3.119, 16.448], [8.746, 7.272, 14.605], [7.503, 5.573, 16.943], [1.579, 0.364, 18.736], [7.652, 5.501, 19.342], [5.598, 0.721, 16.107], [1.948, 5.476, 16.708], [5.714, 5.415, 17.077], [7.284, 1.772, 15.499], [4.376, 1.586, 18.437], [0.126, 0.976, 16.581]]}, "structure_after_r2SCAN": {"cell_angstrom": [10.5, 10.5, 30.0], "elements": "Si O O O O O Si O O O O O Si Si O Si O O O Si O O O Si O Si Si Si O O Si Si O Si Si Si O O O Si Si O Si O O Si O O O O O Si O Si O O O O Si O Si O Si O O O O O O O O O O O O O O O Hf Hf O O O O O Hf Hf Hf Hf O O O O O O O Hf O Hf Hf O Hf O Hf Hf O O O O O Hf O O O O O O Hf O O O Hf O O Hf Hf O Hf O O Hf O Hf Hf O Hf O O O O O O Hf Hf O Pm O O O Ta O Ta Ta O O O O O O O O O O Ta O O Ta Ta O Pm", "tags": "11011111001111111000010010000111011000100000100000101010101000101110011111122212122121211121221121222221222111211212211212111112221221221112221111111111111111111111111111", "positions_angstrom": [[9.648, 2.767, 11.53], [1.512, 7.516, 13.269], [5.498, 1.942, 8.058], [6.012, 8.415, 14.534], [8.181, 2.132, 11.876], [3.755, 7.963, 10.141], [2.608, 6.879, 9.744], [2.13, 5.013, 13.688], [8.62, 5.064, 6.958], [3.021, 6.167, 8.264], [3.011, 0.913, 12.544], [6.881, 4.317, 11.471], [5.109, 8.562, 10.795], [6.771, 2.874, 12.24], [3.998, 6.722, 13.441], [2.803, 0.599, 14.13], [5.797, 7.7, 11.966], [2.45, 4.68, 6.055], [6.457, 4.384, 8.287], [3.416, 8.642, 6.519], [3.221, 0.674, 7.698], [8.102, 5.911, 9.547], [1.993, 8.897, 7.315], [6.089, 3.212, 7.236], [6.558, 6.018, 13.879], [8.752, 9.887, 7.58], [2.376, 6.126, 6.749], [6.188, 8.374, 8.07], [5.011, 3.895, 6.232], [3.669, 1.553, 10.126], [2.516, 6.374, 12.804], [4.254, 1.008, 11.52], [9.232, 0.253, 6.281], [8.18, 5.216, 10.982], [8.174, 6.157, 13.683], [0.744, 7.982, 7.842], [3.233, 3.182, 8.051], [9.786, 8.64, 7.753], [1.168, 7.571, 9.381], [7.53, 5.58, 8.074], [8.826, 3.444, 6.859], [0.48, 1.343, 7.898], [0.002, 1.269, 6.338], [3.533, 9.895, 5.489], [2.499, 6.047, 11.176], [3.462, 3.5, 6.451], [7.404, 2.807, 6.388], [4.726, 8.61, 7.452], [8.807, 0.345, 8.899], [3.287, 2.171, 5.544], [1.293, 0.314, 14.676], [3.953, 1.818, 8.6], [0.039, 2.998, 12.857], [2.821, 0.724, 6.092], [0.417, 3.593, 15.417], [9.991, 2.781, 5.932], [5.46, 2.035, 11.855], [9.069, 2.975, 8.401], [5.524, 7.23, 13.486], [6.768, 6.92, 7.652], [9.789, 1.638, 8.958], [0.836, 6.633, 6.911], [9.831, 3.461, 14.233], [7.237, 9.408, 7.406], [4.868, 10.04, 11.359], [10.369, 1.832, 10.445], [9.454, 4.237, 10.916], [3.229, 7.18, 5.838], [1.272, 0.677, 5.578], [8.454, 6.351, 12.103], [2.327, 2.942, 16.822], [6.223, 8.609, 9.644], [0.941, 7.763, 18.55], [8.85, 6.056, 20.656], [8.835, 2.49, 20.519], [9.947, 6.037, 24.258], [1.89, 6.043, 24.298], [7.458, 4.294, 22.49], [4.543, 9.2, 16.286], [0.742, 0.787, 23.878], [4.358, 10.013, 18.178], [9.984, 4.286, 22.301], [1.891, 9.536, 24.298], [3.392, 1.969, 14.798], [4.692, 6.049, 24.239], [2.324, 2.727, 18.919], [3.322, 9.541, 22.763], [10.242, 4.299, 20.218], [2.184, 6.108, 18.94], [0.937, 9.501, 20.357], [4.693, 2.548, 24.241], [2.516, 9.114, 16.741], [9.984, 7.788, 22.302], [4.733, 7.793, 22.281], [0.844, 2.542, 20.391], [6.04, 2.532, 20.342], [8.575, 6.044, 22.786], [3.568, 5.97, 20.656], [8.574, 2.544, 22.785], [0.742, 7.789, 23.88], [7.46, 7.796, 22.49], [5.983, 0.797, 23.873], [4.692, 9.546, 24.237], [2.383, 9.385, 18.77], [0.744, 4.288, 23.88], [2.204, 0.789, 22.48], [4.732, 4.292, 22.285], [3.802, 4.714, 18.452], [6.706, 0.829, 18.712], [6.343, 4.383, 18.689], [5.984, 4.295, 23.872], [8.796, 4.453, 18.771], [6.203, 9.33, 20.129], [7.132, 6.046, 24.302], [0.843, 6.086, 20.478], [2.206, 4.292, 22.483], [9.947, 9.545, 24.257], [7.763, 9.64, 18.848], [6.903, 9.121, 16.957], [1.894, 2.538, 24.297], [4.632, 7.117, 16.285], [5.984, 7.796, 23.87], [5.833, 6.898, 18.518], [3.637, 9.622, 20.569], [4.921, 7.723, 20.196], [10.195, 7.817, 20.177], [3.511, 2.703, 20.584], [3.323, 2.541, 22.766], [7.134, 2.548, 24.308], [7.456, 0.798, 22.491], [4.93, 4.289, 20.219], [7.132, 9.548, 24.303], [3.322, 6.044, 22.765], [5.033, 0.668, 19.877], [2.204, 7.791, 22.478], [8.574, 9.547, 22.784], [8.891, 9.552, 20.623], [8.954, 4.812, 14.154], [7.462, 10.706, 14.628], [4.731, 0.794, 22.284], [9.952, 2.538, 24.254], [9.982, 0.785, 22.298], [-0.092, 0.726, 20.211], [7.554, 2.665, 18.949], [8.223, 2.173, 17.007], [1.027, 8.399, 15.216], [9.356, 0.44, 18.517], [9.023, 2.156, 14.716], [6.291, 5.999, 20.628], [2.112, 4.584, 15.526], [3.455, 7.659, 18.842], [7.82, 9.042, 15.328], [4.286, 2.498, 16.416], [8.56, 7.673, 18.768], [1.115, 4.348, 18.682], [3.699, 9.822, 14.571], [6.674, 2.986, 13.862], [4.034, 4.495, 15.784], [9.565, 9.541, 15.962], [6.02, 3.389, 16.391], [8.702, 7.483, 14.474], [7.23, 5.875, 16.846], [1.492, 0.87, 18.539], [7.572, 5.996, 19.099], [5.473, 0.979, 16.008], [1.729, 6.106, 16.414], [5.434, 5.598, 17.005], [7.136, 1.994, 15.431], [4.213, 1.987, 18.26], [-0.055, 1.224, 16.452]]}, "notes_on_the_results": {"known_limit": "Where our DFT code holds a lanthanide's 4f shell in the core, it uses pslibrary's PAW files with an added f projector. That projector was set by agreement with VASP, so a repeat in VASP isn't wholly independent. "}, "run_times": ["melt and quench of 2 cells with the learned potential PET-MAD, 64 runs (170 atoms): 2,063 to 6,745 s each on 4 vCPUs (AMD EPYC, Intel Xeon).", "r²SCAN relaxation in our DFT code, 128 runs (170 atoms): 132 to 729 s each on 16 vCPUs (AMD EPYC, Intel Xeon).", "HSE06 single point in our DFT code, 4 runs (170 atoms): 686 to 1,830 s each on 16 vCPUs (AMD EPYC, Intel Xeon)."]}